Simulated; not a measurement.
{"formula": "AlAs", "space_group": "F-43m", "property": "the elastic constants, and the bulk, shear and Young's moduli, in a hybrid", "method": {"name": "small strains in a hybrid, starting from the crystal as relaxed in r²SCAN0", "program": "dft", "run_in": "r²SCAN0", "as_run": ["The DFT code strained the relaxed crystal in r²SCAN0. Its stresses are corrected for a coarse k-mesh by runs of r²SCAN."], "in_general": "The crystal is strained slightly along each independent direction, in the hybrid that relaxed it and its own magnetic order. Each cell's atoms are relaxed on a coarse k-mesh, and r²SCAN's change of stress on a fine one corrects for that, except in a magnetic or correlated insulator, or where a strain nearly closes r²SCAN's gap. The moduli are Hill's means at 0 K. The DFT code relaxes the crystal and each strained cell's atoms, and gives the stresses. Our own scripts combine them and fit the constants."}, "notes": ["The DFT code strained the relaxed crystal in r²SCAN0. Its stresses are corrected for a coarse k-mesh by runs of r²SCAN."], "structure": {"cell": {"a": 5.657}, "sites": [["Al", "4a", 0, 0, 0], ["As", "4c", 0.25, 0.25, 0.25]], "relaxed_in": "r²SCAN0", "starting_structure": "a measured one from the Crystallography Open Database"}, "values": {"bulk_modulus_in_GPa": 81, "shear_modulus_in_GPa": 47, "Young's_modulus_in_GPa": 119}, "notes_on_the_results": {"notes": ["Elastic constants in GPa (atoms relaxed under strains of about 1%): C₁₁ = 124, C₁₂ = 58.9, C₄₄ = 61.3.", "A polycrystal, by Hill's mean: bulk modulus 80.5 GPa, shear modulus 47.5 GPa, Young's modulus 119 GPa, Poisson's ratio 0.25.", "Held at the hybrid's lattice and not its own, and with its atoms relaxed, r²SCAN gives a bulk modulus of 79.5 GPa and a shear modulus of 45.3 GPa."]}, "run_times": {"this_calculation": ["r²SCAN relaxation in a fixed cell for the elastic constants, 3 runs (2 atoms, 7×7×7 k-mesh): from 4 s (1 step) to 10 s (3 steps) on 4 vCPUs (Intel Xeon), summing to 23 s.", "r²SCAN0 relaxation in a fixed cell for the elastic constants, 2 runs (2 atoms, 5×5×5 k-mesh, 2 steps): 14 to 45 s each on 16 vCPUs.", "r²SCAN single point for the elastic constants, 4 runs (2 atoms): from 2 s (5×5×5 k-mesh) to 3 s (7×7×7 k-mesh) on 4 vCPUs, summing to 9 s.", "Together these used 18 vCPU-minutes."]}}